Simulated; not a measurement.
{"formula": "SrRhGeSi2", "space_group": "I4mm", "property": "Bader charges", "method": {"name": "r²SCAN, with Bader's analysis of the density", "program": "our DFT code", "known_error": "In our tests on over 100 crystals, our DFT code's and VASP's mean charges of an element differed by 0.01 e in the median, and by about 0.3 e at most, in perchlorates, where our DFT code's match a calculation with all the electrons."}, "notes": ["A Bader charge is not an oxidation state: in a salt it's usually smaller, and in an alloy it also counts how the atoms share the space.", "Our own script averages the atoms' charges, and gives any maximum of the density on a bond between two like atoms of a non-metal or metalloid to those atoms.", "Electrons between the atoms, as in an electride, count as an atom's unless the density has a maximum there."], "structure": {"cell": {"a": 4.288, "c": 10.198}, "sites": [["Sr", "2a", 0, 0, 0], ["Rh", "2a", 0, 0, 0.3458], ["Ge", "2a", 0, 0, 0.5924], ["Si", "4b", 0, 0.5, 0.2454]], "relaxed_in": "r²SCAN", "starting_structure": "a calculated one from the Open Quantum Materials Database"}, "values": {"mean_charges_e": {"Sr": 1.36, "Rh": -1.33, "Ge": -0.5, "Si": 0.24}, "mean_basin_volumes_Å3": {"Sr": 17.3, "Rh": 22.2, "Ge": 20.9, "Si": 16.6}}, "ground_state": {"method": "r²SCAN", "program": "our DFT code", "energy_above_hull_meV_per_atom": 43, "magnetic_order": "none"}, "run_times": {"this_property": ["Our DFT code, r²SCAN single point with Bader charges (5 atoms, 972 k-points): 16 s on 4 vCPUs (AMD EPYC)."]}}